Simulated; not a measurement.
{"series": "On amorphous HfO₂ with 6.7 F per nm², one Hf atom takes one H after another", "what_changes": "their number", "about": "These values are gathered from the members' own records, and the series may have further members that aren't given here. A pair of members is compared in the methods that have both. The methods disagree on it if two put it in opposite orders, each by more than any stated margin, and it's otherwise too close to tell if one is within that margin. Signs are counted likewise. A percentage is null where the mean size is within the margin. Agreement between methods doesn't show that they're right.", "quantities": [{"quantity": "the energy to take up the last ligand from its acid, in eV", "methods_and_checks": ["A model of a step in thermal atomic layer etching. Materials and reagents are varied systematically, so this pair needn't be a known or workable etch. Each value is the energy of its equation's right side less the left, so a large positive one is a very unfavourable step. What isn't in square brackets is a gas. Each gas is the one written molecule, though some would condense or form dimers, as those of Al and Ga do strongly. Plane-wave PAW DFT, with no zero-point terms. Learned potentials proposed the structures, r²SCAN+rVV10 converged them, and any other method is a single point on those. RPBE has no dispersion term, so can put a state that dispersion binds, as it does a large adsorbed molecule, far too high. This sort missed our check against the temperatures at which chlorosilanes and TiCl₄ begin to etch fluoride powders, which tests only an order. Over 17 cases, the energy of an atom's whole removal from one flat face in r²SCAN+rVV10 put 28 of 38 like pairs (74%) in the measured order, where the mark was 75% and chance gives 50%. Those cases rest on seven slabs, and no other ligand or sort of surface was tested. With two or more ligands on the atom, one search alone can miss a far lower form. "], "members": [{"member": "1", "note": "[surface] + H₂ → [Hf with 1 H] + HF. It starts from a rebuilt surface, 0.21 eV below the prepared one in r²SCAN+rVV10, in which the Hf atom has 5 F and 1 O as neighbours. An O and an F beside that atom have traded sites. With 1 H, 1 H lies under the surface, and no way there was calculated. So that state's energy isn't that of binding on top. The whole face can rebuild to a lower form. Its own record lists a doubt.", "r²SCAN+rVV10": 2.23, "HSE06-D3(BJ)": 1.91, "rev-vdW-DF2": 2.04, "RPBE": 1.73, "ωB97M-V": 2.13}, {"member": "2", "note": "[Hf with 1 H] + H₂ → [Hf with 2 H] + HF. It starts from a rebuilt surface, 0.21 eV below the prepared one in r²SCAN+rVV10, in which the Hf atom has 5 F and 1 O as neighbours. An O and an F beside that atom have traded sites. With 1 H, 1 H lies under the surface, and no way there was calculated. So that state's energy isn't that of binding on top. With 2 H, a form with a ligand on a neighbouring atom may lie lower. With 2 H, 1 H lies under the surface, and no way there was calculated. So that state's energy isn't that of binding on top. The whole face can rebuild to a lower form. Its own record lists a doubt.", "r²SCAN+rVV10": 2.19, "HSE06-D3(BJ)": 1.98, "rev-vdW-DF2": 2.11, "RPBE": 2.03, "ωB97M-V": 2.05}, {"member": "3", "note": "[Hf with 2 H] + H₂ → [Hf with 3 H] + HF. It starts from a rebuilt surface, 0.21 eV below the prepared one in r²SCAN+rVV10, in which the Hf atom has 5 F and 1 O as neighbours. An O and an F beside that atom have traded sites. With 2 H, a form with a ligand on a neighbouring atom may lie lower. With 2 H, 1 H lies under the surface, and no way there was calculated. So that state's energy isn't that of binding on top. With 3 H, a form with a ligand on a neighbouring atom may lie lower. The whole face can rebuild to a lower form. Its own record lists a doubt.", "r²SCAN+rVV10": 2.07, "HSE06-D3(BJ)": 1.81, "rev-vdW-DF2": 1.95, "RPBE": 1.75, "ωB97M-V": 1.98}, {"member": "4", "note": "[Hf with 3 H] + H₂ → [Hf with 4 H] + HF. It starts from a rebuilt surface, 0.21 eV below the prepared one in r²SCAN+rVV10, in which the Hf atom has 5 F and 1 O as neighbours. An O and an F beside that atom have traded sites. With 3 H, a form with a ligand on a neighbouring atom may lie lower. With 4 H, a form with a ligand on a neighbouring atom may lie lower. With 4 H, 1 H lies under the surface, and no way there was calculated. So that state's energy isn't that of binding on top. The whole face can rebuild to a lower form. Its own record lists a doubt.", "r²SCAN+rVV10": 2.16, "HSE06-D3(BJ)": 1.88, "rev-vdW-DF2": 2.04, "RPBE": 1.88, "ωB97M-V": 2.06}], "agreement": {"margin": 0.03, "all methods but RPBE": {"on_each_member's_sign": {"agree": 4, "disagree": 0}, "on_each_pair's_order": {"agree": 3, "disagree": 1, "too_close_to_tell": 2}}, "all methods": {"on_each_member's_sign": {"agree": 4, "disagree": 0}, "on_each_pair's_order": {"agree": 2, "disagree": 2, "too_close_to_tell": 2}}, "HSE06-D3(BJ) against r²SCAN+rVV10": {"on_each_member's_sign": {"agree": 4, "disagree": 0}, "on_each_pair's_order": {"agree": 3, "disagree": 1, "too_close_to_tell": 2}, "mean_difference": -0.268, "mean_absolute_difference_as_percent_of_the_mean_size": 12.4, "mean_absolute_difference_in_changes_between_members_as_percent_of_their_mean_size": 68.6}, "rev-vdW-DF2 against r²SCAN+rVV10": {"on_each_member's_sign": {"agree": 4, "disagree": 0}, "on_each_pair's_order": {"agree": 3, "disagree": 1, "too_close_to_tell": 2}, "mean_difference": -0.128, "mean_absolute_difference_as_percent_of_the_mean_size": 5.9, "mean_absolute_difference_in_changes_between_members_as_percent_of_their_mean_size": 64.7}, "ωB97M-V against r²SCAN+rVV10": {"on_each_member's_sign": {"agree": 4, "disagree": 0}, "on_each_pair's_order": {"agree": 5, "disagree": 0, "too_close_to_tell": 1}, "mean_difference": -0.108, "mean_absolute_difference_as_percent_of_the_mean_size": 5.0, "mean_absolute_difference_in_changes_between_members_as_percent_of_their_mean_size": 29.4}, "RPBE against r²SCAN+rVV10": {"on_each_member's_sign": {"agree": 4, "disagree": 0}, "on_each_pair's_order": {"agree": 2, "disagree": 2, "too_close_to_tell": 2}, "mean_difference": -0.315, "mean_absolute_difference_as_percent_of_the_mean_size": 14.6, "mean_absolute_difference_in_changes_between_members_as_percent_of_their_mean_size": 207.8}}}, {"quantity": "the energy for the atom to leave with its ligands, in eV", "methods_and_checks": ["A model of a step in thermal atomic layer etching. Materials and reagents are varied systematically, so this pair needn't be a known or workable etch. Each value is the energy of its equation's right side less the left, so a large positive one is a very unfavourable step. What isn't in square brackets is a gas. Each gas is the one written molecule, though some would condense or form dimers, as those of Al and Ga do strongly. Plane-wave PAW DFT, with no zero-point terms. Learned potentials proposed the structures, r²SCAN+rVV10 converged them, and any other method is a single point on those. RPBE has no dispersion term, so can put a state that dispersion binds, as it does a large adsorbed molecule, far too high. This sort missed our check against the temperatures at which chlorosilanes and TiCl₄ begin to etch fluoride powders, which tests only an order. Over 17 cases, the energy of an atom's whole removal from one flat face in r²SCAN+rVV10 put 28 of 38 like pairs (74%) in the measured order, where the mark was 75% and chance gives 50%. Those cases rest on seven slabs, and no other ligand or sort of surface was tested. With two or more ligands on the atom, one search alone can miss a far lower form. "], "members": [{"member": "1", "note": "[Hf with 1 H] → [vacancy] + HfHF₃. It starts from a rebuilt surface, 0.21 eV below the prepared one in r²SCAN+rVV10, in which the Hf atom has 5 F and 1 O as neighbours. An O and an F beside that atom have traded sites. With 1 H, 1 H lies under the surface, and no way there was calculated. So that state's energy isn't that of binding on top. Around the vacancy, 1 of the surface's own O has changed site. That state's energy includes this, on which the methods can differ much. The whole face can rebuild to a lower form. Its own record lists a doubt.", "r²SCAN+rVV10": 4.46, "HSE06-D3(BJ)": 4.32, "rev-vdW-DF2": 3.67, "RPBE": 2.23, "ωB97M-V": 4.54}, {"member": "2", "note": "[Hf with 2 H] → [vacancy] + HfH₂F₂. It starts from a rebuilt surface, 0.21 eV below the prepared one in r²SCAN+rVV10, in which the Hf atom has 5 F and 1 O as neighbours. An O and an F beside that atom have traded sites. With 2 H, a form with a ligand on a neighbouring atom may lie lower. With 2 H, 1 H lies under the surface, and no way there was calculated. So that state's energy isn't that of binding on top. Around the vacancy, 1 of the surface's own O has changed site. That state's energy includes this, on which the methods can differ much. The whole face can rebuild to a lower form. Its own record lists a doubt.", "r²SCAN+rVV10": 4.62, "HSE06-D3(BJ)": 4.48, "rev-vdW-DF2": 3.85, "RPBE": 2.38, "ωB97M-V": 4.68}, {"member": "3", "note": "[Hf with 3 H] → [vacancy] + HfH₃F. It starts from a rebuilt surface, 0.21 eV below the prepared one in r²SCAN+rVV10, in which the Hf atom has 5 F and 1 O as neighbours. An O and an F beside that atom have traded sites. With 3 H, a form with a ligand on a neighbouring atom may lie lower. Around the vacancy, 1 of the surface's own O has changed site. That state's energy includes this, on which the methods can differ much. The whole face can rebuild to a lower form. Its own record lists a doubt.", "r²SCAN+rVV10": 5.04, "HSE06-D3(BJ)": 4.96, "rev-vdW-DF2": 4.35, "RPBE": 2.94, "ωB97M-V": 5.04}, {"member": "4", "note": "[Hf with 4 H] → [vacancy] + HfH₄. It starts from a rebuilt surface, 0.21 eV below the prepared one in r²SCAN+rVV10, in which the Hf atom has 5 F and 1 O as neighbours. An O and an F beside that atom have traded sites. With 4 H, a form with a ligand on a neighbouring atom may lie lower. With 4 H, 1 H lies under the surface, and no way there was calculated. So that state's energy isn't that of binding on top. Around the vacancy, 1 of the surface's own O has changed site. That state's energy includes this, on which the methods can differ much. The whole face can rebuild to a lower form. Its own record lists a doubt.", "r²SCAN+rVV10": 5.51, "HSE06-D3(BJ)": 5.5, "rev-vdW-DF2": 4.89, "RPBE": 3.51, "ωB97M-V": 5.46}], "agreement": {"margin": 0.03, "all methods but RPBE": {"on_each_member's_sign": {"agree": 4, "disagree": 0}, "on_each_pair's_order": {"agree": 6, "disagree": 0}}, "all methods": {"on_each_member's_sign": {"agree": 4, "disagree": 0}, "on_each_pair's_order": {"agree": 6, "disagree": 0}}, "HSE06-D3(BJ) against r²SCAN+rVV10": {"on_each_member's_sign": {"agree": 4, "disagree": 0}, "on_each_pair's_order": {"agree": 6, "disagree": 0}, "mean_difference": -0.0925, "mean_absolute_difference_as_percent_of_the_mean_size": 1.9, "mean_absolute_difference_in_changes_between_members_as_percent_of_their_mean_size": 12.6}, "rev-vdW-DF2 against r²SCAN+rVV10": {"on_each_member's_sign": {"agree": 4, "disagree": 0}, "on_each_pair's_order": {"agree": 6, "disagree": 0}, "mean_difference": -0.718, "mean_absolute_difference_as_percent_of_the_mean_size": 14.6, "mean_absolute_difference_in_changes_between_members_as_percent_of_their_mean_size": 16.5}, "ωB97M-V against r²SCAN+rVV10": {"on_each_member's_sign": {"agree": 4, "disagree": 0}, "on_each_pair's_order": {"agree": 6, "disagree": 0}, "mean_difference": 0.0225, "mean_absolute_difference_as_percent_of_the_mean_size": 1.0, "mean_absolute_difference_in_changes_between_members_as_percent_of_their_mean_size": 12.6}, "RPBE against r²SCAN+rVV10": {"on_each_member's_sign": {"agree": 4, "disagree": 0}, "on_each_pair's_order": {"agree": 6, "disagree": 0}, "mean_difference": -2.14, "mean_absolute_difference_as_percent_of_the_mean_size": 43.7, "mean_absolute_difference_in_changes_between_members_as_percent_of_their_mean_size": 23.8}}}, {"quantity": "the energy of the whole removal from this site, in eV", "methods_and_checks": ["A model of a step in thermal atomic layer etching. Materials and reagents are varied systematically, so this pair needn't be a known or workable etch. Each value is the energy of its equation's right side less the left, so a large positive one is a very unfavourable step. What isn't in square brackets is a gas. Each gas is the one written molecule, though some would condense or form dimers, as those of Al and Ga do strongly. Plane-wave PAW DFT, with no zero-point terms. Learned potentials proposed the structures, r²SCAN+rVV10 converged them, and any other method is a single point on those. RPBE has no dispersion term, so can put a state that dispersion binds, as it does a large adsorbed molecule, far too high. This sort missed our check against the temperatures at which chlorosilanes and TiCl₄ begin to etch fluoride powders, which tests only an order. Over 17 cases, the energy of an atom's whole removal from one flat face in r²SCAN+rVV10 put 28 of 38 like pairs (74%) in the measured order, where the mark was 75% and chance gives 50%. Those cases rest on seven slabs, and no other ligand or sort of surface was tested. With two or more ligands on the atom, one search alone can miss a far lower form. "], "members": [{"member": "1", "note": "[surface] + H₂ → [vacancy] + HfHF₃ + HF. It starts from a rebuilt surface, 0.21 eV below the prepared one in r²SCAN+rVV10, in which the Hf atom has 5 F and 1 O as neighbours. An O and an F beside that atom have traded sites. Around the vacancy, 1 of the surface's own O has changed site. That state's energy includes this, on which the methods can differ much. The whole face can rebuild to a lower form. Its own record lists a doubt.", "r²SCAN+rVV10": 6.69, "HSE06-D3(BJ)": 6.22, "rev-vdW-DF2": 5.71, "RPBE": 3.96, "ωB97M-V": 6.66}, {"member": "2", "note": "[surface] + 2 H₂ → [vacancy] + HfH₂F₂ + 2 HF. It starts from a rebuilt surface, 0.21 eV below the prepared one in r²SCAN+rVV10, in which the Hf atom has 5 F and 1 O as neighbours. An O and an F beside that atom have traded sites. Around the vacancy, 1 of the surface's own O has changed site. That state's energy includes this, on which the methods can differ much. The whole face can rebuild to a lower form. Its own record lists a doubt.", "r²SCAN+rVV10": 9.03, "HSE06-D3(BJ)": 8.37, "rev-vdW-DF2": 8.01, "RPBE": 6.13, "ωB97M-V": 8.86}, {"member": "3", "note": "[surface] + 3 H₂ → [vacancy] + HfH₃F + 3 HF. It starts from a rebuilt surface, 0.21 eV below the prepared one in r²SCAN+rVV10, in which the Hf atom has 5 F and 1 O as neighbours. An O and an F beside that atom have traded sites. Around the vacancy, 1 of the surface's own O has changed site. That state's energy includes this, on which the methods can differ much. The whole face can rebuild to a lower form. Its own record lists a doubt.", "r²SCAN+rVV10": 11.52, "HSE06-D3(BJ)": 10.66, "rev-vdW-DF2": 10.46, "RPBE": 8.45, "ωB97M-V": 11.2}, {"member": "4", "note": "[surface] + 4 H₂ → [vacancy] + HfH₄ + 4 HF. It starts from a rebuilt surface, 0.21 eV below the prepared one in r²SCAN+rVV10, in which the Hf atom has 5 F and 1 O as neighbours. An O and an F beside that atom have traded sites. Around the vacancy, 1 of the surface's own O has changed site. That state's energy includes this, on which the methods can differ much. The whole face can rebuild to a lower form. Its own record lists a doubt.", "r²SCAN+rVV10": 14.15, "HSE06-D3(BJ)": 13.08, "rev-vdW-DF2": 13.04, "RPBE": 10.9, "ωB97M-V": 13.67}], "agreement": {"margin": 0.03, "all methods but RPBE": {"on_each_member's_sign": {"agree": 4, "disagree": 0}, "on_each_pair's_order": {"agree": 6, "disagree": 0}}, "all methods": {"on_each_member's_sign": {"agree": 4, "disagree": 0}, "on_each_pair's_order": {"agree": 6, "disagree": 0}}, "HSE06-D3(BJ) against r²SCAN+rVV10": {"on_each_member's_sign": {"agree": 4, "disagree": 0}, "on_each_pair's_order": {"agree": 6, "disagree": 0}, "mean_difference": -0.765, "mean_absolute_difference_as_percent_of_the_mean_size": 7.4, "mean_absolute_difference_in_changes_between_members_as_percent_of_their_mean_size": 8.0}, "rev-vdW-DF2 against r²SCAN+rVV10": {"on_each_member's_sign": {"agree": 4, "disagree": 0}, "on_each_pair's_order": {"agree": 6, "disagree": 0}, "mean_difference": -1.04, "mean_absolute_difference_as_percent_of_the_mean_size": 10.1, "mean_absolute_difference_in_changes_between_members_as_percent_of_their_mean_size": 1.7}, "ωB97M-V against r²SCAN+rVV10": {"on_each_member's_sign": {"agree": 4, "disagree": 0}, "on_each_pair's_order": {"agree": 6, "disagree": 0}, "mean_difference": -0.25, "mean_absolute_difference_as_percent_of_the_mean_size": 2.4, "mean_absolute_difference_in_changes_between_members_as_percent_of_their_mean_size": 6.0}, "RPBE against r²SCAN+rVV10": {"on_each_member's_sign": {"agree": 4, "disagree": 0}, "on_each_pair's_order": {"agree": 6, "disagree": 0}, "mean_difference": -2.99, "mean_absolute_difference_as_percent_of_the_mean_size": 28.9, "mean_absolute_difference_in_changes_between_members_as_percent_of_their_mean_size": 7.0}}}, {"quantity": "the energy to take up the last ligand from another reagent, in eV", "methods_and_checks": ["A model of a step in thermal atomic layer etching. Materials and reagents are varied systematically, so this pair needn't be a known or workable etch. Each value is the energy of its equation's right side less the left, so a large positive one is a very unfavourable step. What isn't in square brackets is a gas. Each gas is the one written molecule, though some would condense or form dimers, as those of Al and Ga do strongly. Plane-wave PAW DFT, with no zero-point terms. Learned potentials proposed the structures, r²SCAN+rVV10 converged them, and any other method is a single point on those. RPBE has no dispersion term, so can put a state that dispersion binds, as it does a large adsorbed molecule, far too high. This sort missed our check against the temperatures at which chlorosilanes and TiCl₄ begin to etch fluoride powders, which tests only an order. Over 17 cases, the energy of an atom's whole removal from one flat face in r²SCAN+rVV10 put 28 of 38 like pairs (74%) in the measured order, where the mark was 75% and chance gives 50%. Those cases rest on seven slabs, and no other ligand or sort of surface was tested. With two or more ligands on the atom, one search alone can miss a far lower form. "], "members": [{"member": "1", "note": "[surface] + SiH₄ → [Hf with 1 H] + SiH₃F. It starts from a rebuilt surface, 0.21 eV below the prepared one in r²SCAN+rVV10, in which the Hf atom has 5 F and 1 O as neighbours. An O and an F beside that atom have traded sites. With 1 H, 1 H lies under the surface, and no way there was calculated. So that state's energy isn't that of binding on top. The whole face can rebuild to a lower form. Its own record lists a doubt.", "r²SCAN+rVV10": 1.07, "HSE06-D3(BJ)": 0.91, "rev-vdW-DF2": 0.94, "RPBE": 0.76, "ωB97M-V": 1.02}, {"member": "2", "note": "[Hf with 1 H] + SiH₄ → [Hf with 2 H] + SiH₃F. It starts from a rebuilt surface, 0.21 eV below the prepared one in r²SCAN+rVV10, in which the Hf atom has 5 F and 1 O as neighbours. An O and an F beside that atom have traded sites. With 1 H, 1 H lies under the surface, and no way there was calculated. So that state's energy isn't that of binding on top. With 2 H, a form with a ligand on a neighbouring atom may lie lower. With 2 H, 1 H lies under the surface, and no way there was calculated. So that state's energy isn't that of binding on top. The whole face can rebuild to a lower form. Its own record lists a doubt.", "r²SCAN+rVV10": 1.03, "HSE06-D3(BJ)": 0.98, "rev-vdW-DF2": 1.01, "RPBE": 1.05, "ωB97M-V": 0.94}, {"member": "3", "note": "[Hf with 2 H] + SiH₄ → [Hf with 3 H] + SiH₃F. It starts from a rebuilt surface, 0.21 eV below the prepared one in r²SCAN+rVV10, in which the Hf atom has 5 F and 1 O as neighbours. An O and an F beside that atom have traded sites. With 2 H, a form with a ligand on a neighbouring atom may lie lower. With 2 H, 1 H lies under the surface, and no way there was calculated. So that state's energy isn't that of binding on top. With 3 H, a form with a ligand on a neighbouring atom may lie lower. The whole face can rebuild to a lower form. Its own record lists a doubt.", "r²SCAN+rVV10": 0.91, "HSE06-D3(BJ)": 0.81, "rev-vdW-DF2": 0.85, "RPBE": 0.78, "ωB97M-V": 0.88}, {"member": "4", "note": "[Hf with 3 H] + SiH₄ → [Hf with 4 H] + SiH₃F. It starts from a rebuilt surface, 0.21 eV below the prepared one in r²SCAN+rVV10, in which the Hf atom has 5 F and 1 O as neighbours. An O and an F beside that atom have traded sites. With 3 H, a form with a ligand on a neighbouring atom may lie lower. With 4 H, a form with a ligand on a neighbouring atom may lie lower. With 4 H, 1 H lies under the surface, and no way there was calculated. So that state's energy isn't that of binding on top. The whole face can rebuild to a lower form. Its own record lists a doubt.", "r²SCAN+rVV10": 1.01, "HSE06-D3(BJ)": 0.89, "rev-vdW-DF2": 0.94, "RPBE": 0.91, "ωB97M-V": 0.96}], "agreement": {"margin": 0.03, "all methods but RPBE": {"on_each_member's_sign": {"agree": 4, "disagree": 0}, "on_each_pair's_order": {"agree": 3, "disagree": 1, "too_close_to_tell": 2}}, "all methods": {"on_each_member's_sign": {"agree": 4, "disagree": 0}, "on_each_pair's_order": {"agree": 2, "disagree": 2, "too_close_to_tell": 2}}, "HSE06-D3(BJ) against r²SCAN+rVV10": {"on_each_member's_sign": {"agree": 4, "disagree": 0}, "on_each_pair's_order": {"agree": 3, "disagree": 1, "too_close_to_tell": 2}, "mean_difference": -0.108, "mean_absolute_difference_as_percent_of_the_mean_size": 10.7, "mean_absolute_difference_in_changes_between_members_as_percent_of_their_mean_size": 70.0}, "rev-vdW-DF2 against r²SCAN+rVV10": {"on_each_member's_sign": {"agree": 4, "disagree": 0}, "on_each_pair's_order": {"agree": 3, "disagree": 1, "too_close_to_tell": 2}, "mean_difference": -0.07, "mean_absolute_difference_as_percent_of_the_mean_size": 7.0, "mean_absolute_difference_in_changes_between_members_as_percent_of_their_mean_size": 68.0}, "ωB97M-V against r²SCAN+rVV10": {"on_each_member's_sign": {"agree": 4, "disagree": 0}, "on_each_pair's_order": {"agree": 5, "disagree": 0, "too_close_to_tell": 1}, "mean_difference": -0.055, "mean_absolute_difference_as_percent_of_the_mean_size": 5.5, "mean_absolute_difference_in_changes_between_members_as_percent_of_their_mean_size": 36.0}, "RPBE against r²SCAN+rVV10": {"on_each_member's_sign": {"agree": 4, "disagree": 0}, "on_each_pair's_order": {"agree": 2, "disagree": 2, "too_close_to_tell": 2}, "mean_difference": -0.13, "mean_absolute_difference_as_percent_of_the_mean_size": 13.9, "mean_absolute_difference_in_changes_between_members_as_percent_of_their_mean_size": 204.0}}}, {"quantity": "the energy of the whole removal from this site by that reagent, in eV", "methods_and_checks": ["A model of a step in thermal atomic layer etching. Materials and reagents are varied systematically, so this pair needn't be a known or workable etch. Each value is the energy of its equation's right side less the left, so a large positive one is a very unfavourable step. What isn't in square brackets is a gas. Each gas is the one written molecule, though some would condense or form dimers, as those of Al and Ga do strongly. Plane-wave PAW DFT, with no zero-point terms. Learned potentials proposed the structures, r²SCAN+rVV10 converged them, and any other method is a single point on those. RPBE has no dispersion term, so can put a state that dispersion binds, as it does a large adsorbed molecule, far too high. This sort missed our check against the temperatures at which chlorosilanes and TiCl₄ begin to etch fluoride powders, which tests only an order. Over 17 cases, the energy of an atom's whole removal from one flat face in r²SCAN+rVV10 put 28 of 38 like pairs (74%) in the measured order, where the mark was 75% and chance gives 50%. Those cases rest on seven slabs, and no other ligand or sort of surface was tested. With two or more ligands on the atom, one search alone can miss a far lower form. "], "members": [{"member": "1", "note": "[surface] + SiH₄ → [vacancy] + HfHF₃ + SiH₃F. It starts from a rebuilt surface, 0.21 eV below the prepared one in r²SCAN+rVV10, in which the Hf atom has 5 F and 1 O as neighbours. An O and an F beside that atom have traded sites. Around the vacancy, 1 of the surface's own O has changed site. That state's energy includes this, on which the methods can differ much. The whole face can rebuild to a lower form. Its own record lists a doubt.", "r²SCAN+rVV10": 5.53, "HSE06-D3(BJ)": 5.22, "rev-vdW-DF2": 4.61, "RPBE": 2.98, "ωB97M-V": 5.56}, {"member": "2", "note": "[surface] + 2 SiH₄ → [vacancy] + HfH₂F₂ + 2 SiH₃F. It starts from a rebuilt surface, 0.21 eV below the prepared one in r²SCAN+rVV10, in which the Hf atom has 5 F and 1 O as neighbours. An O and an F beside that atom have traded sites. Around the vacancy, 1 of the surface's own O has changed site. That state's energy includes this, on which the methods can differ much. The whole face can rebuild to a lower form. Its own record lists a doubt.", "r²SCAN+rVV10": 6.72, "HSE06-D3(BJ)": 6.37, "rev-vdW-DF2": 5.81, "RPBE": 4.19, "ωB97M-V": 6.65}, {"member": "3", "note": "[surface] + 3 SiH₄ → [vacancy] + HfH₃F + 3 SiH₃F. It starts from a rebuilt surface, 0.21 eV below the prepared one in r²SCAN+rVV10, in which the Hf atom has 5 F and 1 O as neighbours. An O and an F beside that atom have traded sites. Around the vacancy, 1 of the surface's own O has changed site. That state's energy includes this, on which the methods can differ much. The whole face can rebuild to a lower form. Its own record lists a doubt.", "r²SCAN+rVV10": 8.05, "HSE06-D3(BJ)": 7.66, "rev-vdW-DF2": 7.16, "RPBE": 5.53, "ωB97M-V": 7.89}, {"member": "4", "note": "[surface] + 4 SiH₄ → [vacancy] + HfH₄ + 4 SiH₃F. It starts from a rebuilt surface, 0.21 eV below the prepared one in r²SCAN+rVV10, in which the Hf atom has 5 F and 1 O as neighbours. An O and an F beside that atom have traded sites. Around the vacancy, 1 of the surface's own O has changed site. That state's energy includes this, on which the methods can differ much. The whole face can rebuild to a lower form. Its own record lists a doubt.", "r²SCAN+rVV10": 9.53, "HSE06-D3(BJ)": 9.08, "rev-vdW-DF2": 8.64, "RPBE": 7.01, "ωB97M-V": 9.26}], "agreement": {"margin": 0.03, "all methods but RPBE": {"on_each_member's_sign": {"agree": 4, "disagree": 0}, "on_each_pair's_order": {"agree": 6, "disagree": 0}}, "all methods": {"on_each_member's_sign": {"agree": 4, "disagree": 0}, "on_each_pair's_order": {"agree": 6, "disagree": 0}}, "HSE06-D3(BJ) against r²SCAN+rVV10": {"on_each_member's_sign": {"agree": 4, "disagree": 0}, "on_each_pair's_order": {"agree": 6, "disagree": 0}, "mean_difference": -0.375, "mean_absolute_difference_as_percent_of_the_mean_size": 5.0, "mean_absolute_difference_in_changes_between_members_as_percent_of_their_mean_size": 3.5}, "rev-vdW-DF2 against r²SCAN+rVV10": {"on_each_member's_sign": {"agree": 4, "disagree": 0}, "on_each_pair's_order": {"agree": 6, "disagree": 0}, "mean_difference": -0.902, "mean_absolute_difference_as_percent_of_the_mean_size": 12.1, "mean_absolute_difference_in_changes_between_members_as_percent_of_their_mean_size": 0.8}, "ωB97M-V against r²SCAN+rVV10": {"on_each_member's_sign": {"agree": 4, "disagree": 0}, "on_each_pair's_order": {"agree": 6, "disagree": 0}, "mean_difference": -0.118, "mean_absolute_difference_as_percent_of_the_mean_size": 1.8, "mean_absolute_difference_in_changes_between_members_as_percent_of_their_mean_size": 7.4}, "RPBE against r²SCAN+rVV10": {"on_each_member's_sign": {"agree": 4, "disagree": 0}, "on_each_pair's_order": {"agree": 6, "disagree": 0}, "mean_difference": -2.53, "mean_absolute_difference_as_percent_of_the_mean_size": 33.9, "mean_absolute_difference_in_changes_between_members_as_percent_of_their_mean_size": 0.8}}}]}